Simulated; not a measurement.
{"fragment": "HCOOH", "formula": "CH2O2", "covered_by": "(EtCp)*, 2 in the cell, or 1.3 a nm²", "abbreviations": {"EtCp": "ethylcyclopentadienyl, C7H9"}, "face": "Ru(0001)", "about": "Part of a network of reactions for the thermal atomic layer deposition of Ru on itself. The slab was cut from the crystal at rev-vdW-DF2's lattice (a = 2.711, c = 4.276 Å), and is 6.4 Å thick, with its lowest 50% of atoms held. In rev-vdW-DF2's tests of this slab with Cl, CO and an adatom, a finer k-mesh than the energies' moved an energy of adsorption by up to 0.01 eV (0.5%), a wider cell (where the site was the same) by 0.01 eV (0.6%), and more held layers by 0.07 eV (3.3%), where the percentages are of those energies' mean size.", "method": "Plane-wave PAW DFT in our DFT code. rev-vdW-DF2 made the structures and vibrations, from starts that learned potentials proposed, and r²SCAN+rVV10, optB88-vdW and RPBE are single points on those structures. optB88-vdW is close kin to rev-vdW-DF2, so their agreement shows little. RPBE has no dispersion, so it binds large fragments too weakly, to the slab and to each other. A star marks what is adsorbed. Energies are electronic, with no zero-point energy unless they say so. PET-MAD ran with D3 dispersion. The slab is Ru100, with its lowest 50 atoms held, in a cell of 1.59 nm² by 25 Å, with a dipole correction. Its k-mesh is 2×2 shifted for structures and 3×3 shifted for energies, which are extrapolated from a Gaussian smearing of 0.2 eV. Each energy had a search for lower electronic states. rev-vdW-DF2's also tested for a magnet, and the other methods have spin only where it found one. In a bond or a structure the slab's atoms are marked (s) and the layer's (l), and z is from the slab's highest atom under the layer alone. Atoms count as bonded within 1.22 times the sum of their covalent radii plus 0.1 Å, and hollows of different stacking aren't told apart. Wavenumbers are with the slab held still, so by the reduced mass the stretch of a bond to one of its atoms is too low, by up to about half where that atom is much the lighter. The layer is held still too, so the stretch of a heavy atom's bond to one of its light atoms can be several times too low. The layer's copies are spectators, and whatever the equation names is added to them. Every structure has that same count, which stay whole on the slab but are arranged anew, and its energy is taken against the layer alone, as its own search arranged it, which needn't be the lowest way. What is added can squeeze the spectators into the rest of a small cell, which can cost more than on a wide face at this coverage. Only a metal atom that is added, bare or in a complex, may bond to spectators, and not if one of its ligands is their like. Any other bond to one counts as another species, and so as another step. Whether such a layer would form, or last at a process's temperature, isn't tested here.", "the_layer_alone_in_rev-vdW-DF2": {"copies_by_their_bonds": {"C to 1 Ru (×5)": 2}}, "known_errors": ["Against 9 binding energies of H, O and small molecules on Ru, Rh and Ir, derived from measurements, the mean absolute error was 0.33 eV (29% of the mean size) in rev-vdW-DF2, 0.49 (43%) in r²SCAN+rVV10, 0.33 (29%) in optB88-vdW and 0.29 (25%) in RPBE. In rev-vdW-DF2, all of them were too strong. RPBE's error is mostly that of NH₃ and two alkanes, which it binds too weakly or not at all. In rev-vdW-DF2, 7 differences between them of over 0.2 eV (0.61 on average) were 25% off, and 100% had the right sign. So rev-vdW-DF2 missed our pass mark (0.2 eV and 25%, with differences under 50% off and 85% right in sign). Trends between faces are barely tested. No measured case had a halogen, a precursor or a large ligand, or was on Mo or a compound.", "That check is of clean faces. Among spectators only two values were checked, water's binding among O on Ru and CO's barrier to burning among O on Rh (with 0.44 of a layer, against the measured 0.5), and the mean absolute error was 0.18 eV (20% of the mean size) in rev-vdW-DF2, 0.33 (37%) in r²SCAN+rVV10, 0.18 (21%) in optB88-vdW and 0.27 (30%) in RPBE. These are too few for a pass.", "A lower arrangement may exist. A fragment that is no step's reactant has seldom had such a start.", "Of 161 random states and tops on covered faces, a search twice as long from another seed found one lower by over 0.1 eV for 29 (18%), by 1.12 eV at most, and only a higher one for 25. It found one for 1 of the 2 that had none.", "In 14 random cases with no spin in the narrower cells, VASP's r²SCAN+rVV10 gave the saddles' heights over their two ends within 0.008 eV of this program's on average (1.0% of their mean size), and 0.04 eV at worst."], "search": "The learned potential PET-MAD relaxed 73 starts, and then 32 changes to the lowest. Some were set aside, as it broke up (4 starts). Another learned potential relaxed the lowest again. DFT relaxed 4 of the proposed structures.", "reaction": "HCOOH(g) → HCOOH*", "its_energy_eV": {"covered": {"rev-vdW-DF2": -0.75, "r²SCAN+rVV10": -0.92, "optB88-vdW": -0.8, "RPBE": -0.01, "range": "0.91 eV, 147% of their mean size (0.17 eV without RPBE)", "signs": "too near zero to tell"}, "clean": {"rev-vdW-DF2": -0.84, "r²SCAN+rVV10": -1.02, "optB88-vdW": -0.86, "RPBE": -0.19}}, "rise_from_the_clean_face_eV": {"rev-vdW-DF2": 0.09, "r²SCAN+rVV10": 0.1, "optB88-vdW": 0.07, "RPBE": 0.18, "range": "0.11 eV, 100% of their mean size (0.03 eV without RPBE)", "signs": "agree"}, "in_rev-vdW-DF2": {"bonded": "O to 1 Ru", "bonded_on_the_clean_face": "O to 1 Ru", "bonds_to_the_slab_Å": {"O1–Ru(s)": [2.2]}, "own_bonds_Å": {"O1–C2": 1.24, "C2–H3": 1.1, "C2–O4": 1.31, "O4–H5": 1.04}, "bader_charge_e": -0.12, "bader_charges_e": {"O1": -1.14, "C2": 1.56, "H3": 0.08, "O4": -1.11, "H5": 0.5}, "work_function_eV": {"the_layer_alone": 4.08, "with_it": 3.81}, "wavenumbers_cm-1": "63 68 104 153 237 284 656 733 954 1149 1283 1350 1585 2510 2978", "to_the_nearest_spectators_Å": ["O1–H(l) 2.64", "O4–H(l) 3.51"], "structure_Å": "O1 0.00 0.00 2.16; C2 -0.01 -0.84 3.07; H3 0.00 -0.51 4.12; O4 -0.03 -2.14 2.94; H5 -0.01 -2.39 1.93; Ru(s) -0.03 -0.28 -0.03; H(l) -2.59 0.48 2.38; H(l) -2.82 -4.23 2.51"}, "notes": ["Some of the clean face's values are from a cell of another width."], "run_times": ["a search for a fragment's layers with the learned potential PET-MAD (244 atoms): 4,527 s on 16 vCPUs (AMD EPYC).", "anneals by molecular dynamics, and relaxations with a learned potential, and not DFT (132 atoms): 118 s on one shared H100.", "relaxations with a learned potential, and not DFT, 2 runs (132 to 137 atoms): 1 to 2 s each on one shared H100.", "rev-vdW-DF2 relaxation of a slab in our DFT code, 8 runs (132 to 137 atoms): 571 to 1,307 s each on 16 vCPUs (AMD EPYC, Intel Xeon).", "rev-vdW-DF2 single point on a slab in our DFT code, with a search for lower electronic states, 4 runs (132 to 137 atoms): 70 to 1,082 s each on 16 vCPUs (AMD EPYC, Intel Xeon).", "a search for a fragment's poses with the learned potential PET-MAD (105 atoms): 618 s on 16 vCPUs (AMD EPYC).", "a search for a fragment's poses among spectators with the learned potential PET-MAD (137 atoms): 588 s on 16 vCPUs (AMD EPYC).", "r²SCAN+rVV10 single point on a slab in our DFT code, with a search for lower electronic states, 2 runs (132 to 137 atoms): 377 to 1,544 s each on 16 vCPUs (AMD EPYC, Intel Xeon).", "optB88-vdW single point on a slab in our DFT code, with a search for lower electronic states, 2 runs (132 to 137 atoms): 308 to 393 s each on 16 vCPUs (Intel Xeon).", "RPBE single point on a slab in our DFT code, with a search for lower electronic states, 2 runs (132 to 137 atoms): 103 to 130 s each on 16 vCPUs (AMD EPYC, Intel Xeon).", "rev-vdW-DF2 force constants of an adsorbate by finite differences in our DFT code (137 atoms): 1,024 s on 16 vCPUs (AMD EPYC)."]}